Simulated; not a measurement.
{"formula": "RbIn3Cr2O8(OH)6", "space_group": "R-3m", "property": "dielectric response", "method": {"name": "r²SCAN perturbation theory, at 0 K", "program": "dft", "known_error": "In our tests against measurements, in r²SCAN, electronic permittivities under 5, in transition metals' compounds, were typically 10% off (4 crystals), and static ones under 20 were 4% off (85, mostly measured at room temperature), but no tested crystal was molecular or hydrogen-bonded."}, "notes": ["Harmonic stretches of bonds to H lie several per cent above the real ones.", "Any group that turns in the real crystal, and would add to the static permittivity, is held here in one orientation.", "The indices and the reflectance, at normal incidence, hold well below the gap and above the vibrations, and the polarisability is by Clausius and Mossotti's relation. A single permittivity is a mean over directions, and the single index and the reflectance follow from the mean electronic permittivity. The principal indices are listed lowest first, and the birefringence is their spread.", "Tensors have x along a and y in the plane of a and b, and a Born tensor is that of the atom at its site's listed position, with a row for each direction of the field. An element's sites are numbered in the structure's order.", "The listed frequencies are harmonic, at Γ and transverse, with each degenerate set given once. Stability away from Γ wasn't calculated.", "The remaining notes are on the crystal's structure and ground state.", "In a chromate or an alkali metal's vanadate, the gap in r²SCAN can be too wide, as four were by 15 to 23% in our tests."], "values": {"static_permittivity": 6.9, "electronic_permittivity": 3.12, "ionic_permittivity": 3.78, "refractive_index": 1.77, "principal_refractive_indices": [1.759, 1.759, 1.779], "birefringence": 0.02, "reflectance_below_the_gap": 0.077, "electronic_polarisability_Å3_per_formula_unit": 31.6, "static_permittivity_tensor": [[6.85, 0, 0], [0, 6.85, 0], [0, 0, 6.99]], "electronic_permittivity_tensor": [[3.09, 0, 0], [0, 3.09, 0], [0, 0, 3.16]], "born_charges_e": [{"site": "Rb", "mean": 1.36, "tensor": [[1.4, 0, 0], [0, 1.4, 0], [0, 0, 1.28]]}, {"site": "In", "mean": 3.47, "tensor": [[3.3, 0, 0], [0, 3.78, 1.1], [0, 0.11, 3.32]]}, {"site": "Cr", "mean": 3.07, "tensor": [[3.03, 0, 0], [0, 3.03, 0], [0, 0, 3.17]]}, {"site": "O1", "mean": -1.45, "tensor": [[-0.66, 0, 0], [0, -0.66, 0], [0, 0, -3.04]]}, {"site": "O2", "mean": -1.45, "tensor": [[-2.04, 0.83, -1.02], [0.83, -1.08, 0.59], [-0.77, 0.45, -1.22]]}, {"site": "O3", "mean": -1.55, "tensor": [[-1.51, -0.31, 0.17], [-0.31, -1.87, -0.1], [0.25, -0.14, -1.26]]}, {"site": "H", "mean": 0.49, "tensor": [[0.53, -0.13, -0.13], [-0.13, 0.39, 0.07], [-0.39, 0.22, 0.57]]}], "infrared_active_frequencies_cm-1": [61, 96, 108, 120, 135, 191, 195, 216, 217, 248, 357, 383, 385, 412, 424, 497, 519, 593, 892, 913, 944, 1031, 3609, 3621], "permittivity_that_each_adds": [0.19, 0.12, 0.71, 0.03, 0.3, 0.32, 0.34, 0.47, 0.11, 0.05, 0.0, 0.17, 0.03, 0.02, 0.02, 0.23, 0.22, 0.02, 0.25, 0.01, 0.1, 0.02, 0.01, 0.01], "other_optical_frequencies_cm-1": [71, 98, 107, 133, 174, 190, 191, 237, 308, 366, 369, 396, 404, 433, 510, 542, 550, 679, 902, 913, 954, 971, 1016, 1041, 3608, 3623], "highest_polar_longitudinal_frequency_cm-1": 3637}, "structure": {"cell": {"a": 7.836, "c": 18.055}, "sites": [["Rb", "3a", 0, 0, 0], ["In", "9d", 0.5, 0, 0.5], ["Cr", "6c", 0, 0, 0.3142], ["O", "6c", 0, 0, 0.4041], ["O", "18h", 0.1137, 0.8863, 0.7181], ["O", "18h", 0.128, 0.872, 0.1349], ["H", "18h", 0.1385, 0.8615, 0.5512]], "relaxed_in": "r²SCAN", "starting_structure": "a calculated one from the Materials Cloud three-dimensional crystals database, as copied in the data set Massive Atomic Diversity"}, "ground_state": {"method": "r²SCAN", "program": "dft", "energy_above_hull_meV_per_atom": 1, "magnetic_order": "none"}, "notes_on_the_results": {"notes": ["Of the 3.78 that the ions add to the mean permittivity, 0.71 comes from the vibration at 108 cm⁻¹ (kinetic energy 46% O, 28% In and 24% Cr), 0.47 from that at 216 cm⁻¹ (45% In, 38% O and 15% Cr) and 0.34 from that at 195 cm⁻¹ (88% O). The lowest vibration that adds 0.1 or more is at 61 cm⁻¹ (57% Rb, 27% In and 12% O), and adds 0.19. The polar vibrations' mean frequency, weighted by what each adds and taken over inverse squares, is 146 cm⁻¹.", "The lowest optical vibration's kinetic energy is 57% Rb, 27% In and 12% O, and the highest one's 94% H.", "The structure's symmetry forbids piezoelectricity."]}, "run_times": {"this_property": ["r²SCAN DFPT Γ-point phonons, permittivity and Born charges with their ground state (26 atoms, 4×4×4 k-mesh, further k-points of its own for the field's response): 52 s on 16 vCPUs (AMD EPYC)."]}}